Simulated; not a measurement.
{"material": "amorphous Sr₀.₉Hf₀.₁O₁.₁ on Ge", "family": "amorphous insulators on silicon, germanium and other cubic channels", "design": {"channel": "Ge", "host": "Sr", "guest": "Hf", "share": 0.1, "nitrogen": 0}, "what": "one periodic stack of amorphous Sr₀.₉Hf₀.₁O₁.₁ and Ge(001), with two interfaces", "formula": "Hf6Sr53Ge88O81", "method": "A stack is periodic, with two abrupt interfaces on Ge(001), and has no native oxide, interlayer, hydrogen or fixed charge. The insulator has just enough extra anions to take the electrons of the faces' cut bonds. The insulator was melted and quenched between the faces by the learned potential PET-MAD, with every mass set to 25 u, under restraints that keep the channel whole, its back bonds free of anions, the anions apart and the film unpolarised. Then r²SCAN relaxed it for up to about eight steps at one k-point, with the channel's inner planes held, and lined up the two sides by the potentials at their atoms. The insulator's edges are medians over 6 cells of the glass alone, which PET-MAD quenched and r²SCAN relaxed. They are from PBE0 with 1/ε∞ of exact exchange, in one snapshot of PET-MAD's zero-point and 300 K vibrations. The channel's edges are HSE06's at r²SCAN's lattice, with the valence edge raised as spin–orbit coupling raises r²SCAN's. The code is our DFT code, but for the channel's lattice and spin–orbit shift and the glass's ε∞, which are VASP's.", "check_against_measurements": {"summary": "This method failed its check, against internal photoemission from one group on 12 channels and photoemission from seven groups on silicon. Between channels, a change in the insulator's conduction edge over the channel's valence edge was 0.68 eV off (root mean square), where 0.5 was allowed and predicting no change gives 0.70. A change of insulator was 0.69 eV off for electrons, against 0.64, and 0.87 for holes, against 0.92. Without silica, both were about twice as far off as predicting no change. Against internal photoemission, the conduction edges of insulators other than silica lay 0.5 eV too low on silicon, on average, and 0.5 eV too high on germanium. Barriers for holes were 0.7 eV too high on average, and Al₂O₃'s and HfO₂'s on silicon 0.9 to 2.3 eV too high. Nine of the alloy channels weren't compared, SiGe among them. The channel's gap, which the barrier for electrons subtracts, is unchecked, as are the density, the permittivity and the bonds.", "properties": {}}, "caveats": ["The potential feels no long-range field, and it sets where the ions near the interface end up, and so the interface's dipole. Melting eight pairs again in r²SCAN moved their mean barriers by up to 0.7 eV, and the standard errors leave that out.", "A stack has a gap if r²SCAN gives it over 0.3 eV at its one k-point. The others are averaged in, and the mean is unsound if they are the majority.", "By our own rule, a cell is partly crystallised if its cations' strongest Bragg peak is over half a perfect crystal's. Glassy ones have 0.15 to 0.4 of it, and some lie between.", "The hybrid's gaps of these glasses can miss those of real films by about 2 eV either way. Silica's is 9.9 eV against a measured 8.9 (Afanas'ev and Stesmans, 2000)."], "this_stack": {"electron_barrier_ev": 2.066, "hole_barrier_ev": 1.664, "r2scan_gap_at_one_k_point_ev": 0.832}, "mean_of_all_stacks": {"electron_barrier_ev": 1.905, "hole_barrier_ev": 1.825, "percent_with_a_gap": 90.0}, "partly_crystallised": false, "strongest_bragg_peak_of_the_cations": 0.235, "mean_atom_of_the_channel_faces": {"bonds_to_insulator_anions": 2.0, "bonds_to_insulator_cations": 0.0, "bonds_along_the_face": 0.0, "share_with_under_four_bonds": 0.0}, "largest_force_left_ev_angstrom": 0.224, "quench_ps": 13.8, "structure_from_learned_potential": {"lattice_angstrom": [[11.361, 0.0, 0.0], [0.0, 11.361, 0.0], [0.0, 0.0, 38.613]], "sites_fractional": [["Ge", 0.0264, 0.0082, 0.3662], ["Ge", 0.2263, 0.222, 0.3742], ["Ge", 0.9854, 0.4912, 0.3678], ["Ge", 0.2882, 0.7612, 0.3692], ["Ge", 0.4893, 0.9838, 0.3626], ["Ge", 0.778, 0.284, 0.3742], ["Ge", 0.5152, 0.5158, 0.3693], ["Ge", 0.7144, 0.737, 0.3765], ["Ge", 0.1249, 0.3695, 0.3342], ["Ge", 0.3701, 0.1301, 0.3323], ["Ge", 0.1387, 0.8687, 0.3319], ["Ge", 0.3821, 0.6214, 0.3303], ["Ge", 0.6331, 0.379, 0.3338], ["Ge", 0.8794, 0.1311, 0.3346], ["Ge", 0.6301, 0.8682, 0.3302], ["Ge", 0.866, 0.634, 0.3357], ["Ge", 0.0007, 0.2507, 0.2953], ["Ge", 0.2521, 0.001, 0.2944], ["Ge", 0.9997, 0.7504, 0.2968], ["Ge", 0.2489, 0.497, 0.2961], ["Ge", 0.503, 0.2535, 0.2965], ["Ge", 0.754, 0.0035, 0.2961], ["Ge", 0.5016, 0.7492, 0.2934], ["Ge", 0.7522, 0.5047, 0.2957], ["Ge", 0.125, 0.125, 0.2574], ["Ge", 0.375, 0.375, 0.2574], ["Ge", 0.125, 0.625, 0.2574], ["Ge", 0.375, 0.875, 0.2574], ["Ge", 0.625, 0.125, 0.2574], ["Ge", 0.875, 0.375, 0.2574], ["Ge", 0.625, 0.625, 0.2574], ["Ge", 0.875, 0.875, 0.2574], ["Ge", 0.0, 0.0, 0.2207], ["Ge", 0.25, 0.25, 0.2207], ["Ge", 0.0, 0.5, 0.2207], ["Ge", 0.25, 0.75, 0.2207], ["Ge", 0.5, 0.0, 0.2207], ["Ge", 0.75, 0.25, 0.2207], ["Ge", 0.5, 0.5, 0.2207], ["Ge", 0.75, 0.75, 0.2207], ["Ge", 0.125, 0.375, 0.1839], ["Ge", 0.375, 0.125, 0.1839], ["Ge", 0.125, 0.875, 0.1839], ["Ge", 0.375, 0.625, 0.1839], ["Ge", 0.625, 0.375, 0.1839], ["Ge", 0.875, 0.125, 0.1839], ["Ge", 0.625, 0.875, 0.1839], ["Ge", 0.875, 0.625, 0.1839], ["Ge", 0.0, 0.25, 0.1471], ["Ge", 0.25, 0.0, 0.1471], ["Ge", 0.0, 0.75, 0.1471], ["Ge", 0.25, 0.5, 0.1471], ["Ge", 0.5, 0.25, 0.1471], ["Ge", 0.75, 0.0, 0.1471], ["Ge", 0.5, 0.75, 0.1471], ["Ge", 0.75, 0.5, 0.1471], ["Ge", 0.125, 0.125, 0.1103], ["Ge", 0.375, 0.375, 0.1103], ["Ge", 0.125, 0.625, 0.1103], ["Ge", 0.375, 0.875, 0.1103], ["Ge", 0.625, 0.125, 0.1103], ["Ge", 0.875, 0.375, 0.1103], ["Ge", 0.625, 0.625, 0.1103], ["Ge", 0.875, 0.875, 0.1103], ["Ge", 0.0007, 0.0015, 0.0732], ["Ge", 0.2523, 0.2469, 0.0723], ["Ge", 0.0011, 0.4986, 0.0713], ["Ge", 0.2536, 0.7467, 0.0716], ["Ge", 0.5005, 0.9986, 0.0713], ["Ge", 0.7495, 0.2513, 0.0717], ["Ge", 0.4995, 0.4996, 0.0728], ["Ge", 0.7495, 0.7508, 0.0736], ["Ge", 0.1303, 0.3713, 0.0341], ["Ge", 0.3755, 0.1218, 0.0335], ["Ge", 0.1292, 0.8784, 0.0368], ["Ge", 0.3823, 0.6236, 0.0335], ["Ge", 0.6162, 0.3714, 0.0348], ["Ge", 0.878, 0.1264, 0.0351], ["Ge", 0.6256, 0.8696, 0.0349], ["Ge", 0.8729, 0.63, 0.0359], ["Ge", 0.0242, 0.2265, 0.9962], ["Ge", 0.2374, 0.0095, 0.9965], ["Ge", 0.9866, 0.7767, 0.0006], ["Ge", 0.2799, 0.474, 0.9975], ["Ge", 0.4805, 0.2584, 0.9944], ["Ge", 0.7668, 0.982, 0.0], ["Ge", 0.5214, 0.7343, 0.9946], ["Ge", 0.7232, 0.5213, 0.0015], ["O", 0.7181, 0.9763, 0.8797], ["Hf", 0.7933, 0.9222, 0.6445], ["Sr", 0.2031, 0.3279, 0.7357], ["O", 0.2199, 0.5326, 0.9597], ["Sr", 0.9266, 0.4918, 0.4571], ["Sr", 0.2532, 0.7428, 0.9432], ["Sr", 0.3168, 0.199, 0.8296], ["O", 0.9403, 0.1552, 0.5338], ["O", 0.0429, 0.7302, 0.961], ["Sr", 0.5004, 0.8417, 0.4396], ["O", 0.9789, 0.274, 0.9547], ["Sr", 0.6559, 0.5394, 0.9131], ["O", 0.1957, 0.111, 0.5227], ["O", 0.1403, 0.8305, 0.5573], ["O", 0.7148, 0.8128, 0.4164], ["O", 0.4423, 0.9461, 0.5648], ["Hf", 0.0667, 0.3485, 0.8087], ["Sr", 0.0255, 0.4051, 0.6448], ["O", 0.1426, 0.1949, 0.7851], ["Sr", 0.7685, 0.575, 0.8094], ["Sr", 0.7908, 0.8615, 0.7677], ["Sr", 0.562, 0.3402, 0.5724], ["O", 0.8833, 0.885, 0.9854], ["O", 0.879, 0.3449, 0.5938], ["Sr", 0.5455, 0.0596, 0.6088], ["Sr", 0.0472, 0.6796, 0.5157], ["Sr", 0.2318, 0.0674, 0.4627], ["Sr", 0.2461, 0.6214, 0.6791], ["O", 0.1297, 0.1184, 0.9819], ["O", 0.7269, 0.0296, 0.9586], ["O", 0.2061, 0.4428, 0.7894], ["O", 0.856, 0.6529, 0.7503], ["Sr", 0.8008, 0.4461, 0.7346], ["Sr", 0.3088, 0.8588, 0.5225], ["Sr", 0.9357, 0.3482, 0.8799], ["O", 0.7206, 0.2368, 0.4144], ["O", 0.6461, 0.6271, 0.8575], ["O", 0.1467, 0.3005, 0.8592], ["O", 0.0043, 0.9523, 0.7649], ["Sr", 0.3669, 0.327, 0.6432], ["O", 0.5313, 0.2102, 0.8282], ["O", 0.6844, 0.5416, 0.5748], ["O", 0.2649, 0.7041, 0.4105], ["O", 0.449, 0.4747, 0.89], ["Sr", 0.2312, 0.4757, 0.895], ["O", 0.1578, 0.9882, 0.7003], ["O", 0.8899, 0.8842, 0.6938], ["Sr", 0.2932, 0.9035, 0.8676], ["Sr", 0.5676, 0.0071, 0.5193], ["Hf", 0.0417, 0.8826, 0.7197], ["O", 0.7227, 0.0589, 0.7823], ["Sr", 0.6968, 0.7637, 0.5701], ["Sr", 0.2421, 0.4934, 0.4295], ["O", 0.2975, 0.991, 0.8132], ["Sr", 0.9039, 0.6627, 0.6837], ["Sr", 0.7467, 0.2682, 0.6681], ["Sr", 0.2604, 0.0382, 0.7546], ["O", 0.6629, 0.1792, 0.547], ["Sr", 0.7703, 0.0188, 0.4141], ["O", 0.4103, 0.2152, 0.5928], ["Sr", 0.0897, 0.2846, 0.5476], ["O", 0.9284, 0.2291, 0.8234], ["O", 0.8462, 0.4123, 0.5125], ["O", 0.8019, 0.4825, 0.6748], ["O", 0.2812, 0.2568, 0.4157], ["Hf", 0.6993, 0.801, 0.8645], ["O", 0.0747, 0.9793, 0.8838], ["O", 0.8085, 0.7853, 0.8253], ["O", 0.5143, 0.8378, 0.8596], ["Sr", 0.5112, 0.2766, 0.8896], ["O", 0.8546, 0.8149, 0.5302], ["O", 0.7853, 0.9911, 0.4749], ["Sr", 0.4406, 0.6302, 0.8499], ["O", 0.4071, 0.1772, 0.7433], ["O", 0.8847, 0.3894, 0.3899], ["O", 0.3677, 0.1006, 0.8899], ["O", 0.0212, 0.5121, 0.9048], ["O", 0.2401, 0.6923, 0.8812], ["O", 0.7169, 0.9522, 0.5971], ["O", 0.6772, 0.0415, 0.6642], ["O", 0.4508, 0.4437, 0.4042], ["O", 0.9749, 0.5022, 0.8278], ["Sr", 0.5517, 0.6658, 0.7324], ["O", 0.4191, 0.9886, 0.4752], ["O", 0.1123, 0.7247, 0.7227], ["Sr", 0.8982, 0.1759, 0.7508], ["O", 0.4709, 0.7926, 0.9559], ["O", 0.7836, 0.459, 0.9639], ["O", 0.5783, 0.3476, 0.6332], ["O", 0.3726, 0.362, 0.9794], ["O", 0.1194, 0.522, 0.478], ["O", 0.0687, 0.6251, 0.6463], ["O", 0.9526, 0.2336, 0.6861], ["Hf", 0.8387, 0.471, 0.5613], ["Sr", 0.552, 0.3061, 0.7712], ["Sr", 0.0534, 0.5973, 0.771], ["O", 0.0506, 0.5525, 0.4041], ["O", 0.1394, 0.2329, 0.6084], ["Sr", 0.1792, 0.126, 0.9163], ["O", 0.277, 0.9611, 0.9553], ["O", 0.3913, 0.8758, 0.3819], ["O", 0.7267, 0.3124, 0.8942], ["Sr", 0.7912, 0.2095, 0.4991], ["O", 0.5533, 0.0369, 0.401], ["Sr", 0.5254, 0.9891, 0.926], ["Sr", 0.8386, 0.1338, 0.5843], ["O", 0.5697, 0.8638, 0.7543], ["O", 0.9607, 0.9333, 0.4002], ["O", 0.8067, 0.7445, 0.9017], ["Sr", 0.9983, 0.5122, 0.9617], ["Sr", 0.0468, 0.0453, 0.8231], ["Sr", 0.069, 0.1072, 0.6552], ["O", 0.7045, 0.2537, 0.7291], ["Sr", 0.887, 0.9282, 0.9199], ["Sr", 0.5228, 0.9766, 0.8081], ["Sr", 0.0226, 0.9693, 0.5227], ["Sr", 0.062, 0.7696, 0.4299], ["Sr", 0.4997, 0.2393, 0.4159], ["O", 0.9894, 0.3834, 0.7606], ["O", 0.5393, 0.207, 0.9554], ["O", 0.2179, 0.414, 0.6797], ["Sr", 0.5991, 0.0616, 0.7253], ["O", 0.9416, 0.978, 0.6235], ["O", 0.6166, 0.7974, 0.4968], ["O", 0.6195, 0.5083, 0.7693], ["O", 0.6049, 0.6292, 0.3885], ["O", 0.1282, 0.1063, 0.3881], ["Sr", 0.998, 0.6751, 0.8718], ["O", 0.142, 0.8752, 0.4777], ["Sr", 0.0135, 0.7562, 0.602], ["O", 0.6221, 0.6207, 0.9797], ["O", 0.8973, 0.6982, 0.4655], ["O", 0.4676, 0.6135, 0.6782], ["Hf", 0.7825, 0.8172, 0.4842], ["Sr", 0.7547, 0.2474, 0.9511], ["Sr", 0.2667, 0.0779, 0.5787], ["O", 0.9646, 0.5843, 0.5656], ["Sr", 0.6374, 0.5512, 0.6422], ["Sr", 0.7352, 0.1503, 0.8399], ["O", 0.7784, 0.7495, 0.6351]]}, "structure_after_r2scan": {"lattice_angstrom": [[11.361, 0.0, 0.0], [0.0, 11.361, 0.0], [0.0, 0.0, 38.613]], "sites_fractional": [["Ge", 0.0217, 0.0126, 0.3656], ["Ge", 0.2237, 0.2253, 0.3727], ["Ge", 0.984, 0.4925, 0.3656], ["Ge", 0.2841, 0.7643, 0.368], ["Ge", 0.4827, 0.9884, 0.3611], ["Ge", 0.7742, 0.2884, 0.3714], ["Ge", 0.5125, 0.5169, 0.3683], ["Ge", 0.7097, 0.7398, 0.3746], ["Ge", 0.1234, 0.3717, 0.333], ["Ge", 0.366, 0.1326, 0.3308], ["Ge", 0.1331, 0.8715, 0.3317], ["Ge", 0.3793, 0.6234, 0.3299], ["Ge", 0.6298, 0.3826, 0.3322], ["Ge", 0.8776, 0.134, 0.3333], ["Ge", 0.6253, 0.8724, 0.3295], ["Ge", 0.8647, 0.6354, 0.3349], ["Ge", 0.001, 0.2511, 0.2942], ["Ge", 0.2499, 0.9999, 0.2937], ["Ge", 0.9986, 0.7507, 0.2959], ["Ge", 0.249, 0.4977, 0.2951], ["Ge", 0.5021, 0.2535, 0.2954], ["Ge", 0.7534, 0.0036, 0.2952], ["Ge", 0.5005, 0.749, 0.2929], ["Ge", 0.7522, 0.506, 0.2947], ["Ge", 0.125, 0.125, 0.2574], ["Ge", 0.375, 0.375, 0.2574], ["Ge", 0.125, 0.625, 0.2574], ["Ge", 0.375, 0.875, 0.2574], ["Ge", 0.625, 0.125, 0.2574], ["Ge", 0.875, 0.375, 0.2574], ["Ge", 0.625, 0.625, 0.2574], ["Ge", 0.875, 0.875, 0.2574], ["Ge", 0.0, 0.0, 0.2207], ["Ge", 0.25, 0.25, 0.2207], ["Ge", 0.0, 0.5, 0.2207], ["Ge", 0.25, 0.75, 0.2207], ["Ge", 0.5, 0.0, 0.2207], ["Ge", 0.75, 0.25, 0.2207], ["Ge", 0.5, 0.5, 0.2207], ["Ge", 0.75, 0.75, 0.2207], ["Ge", 0.125, 0.375, 0.1839], ["Ge", 0.375, 0.125, 0.1839], ["Ge", 0.125, 0.875, 0.1839], ["Ge", 0.375, 0.625, 0.1839], ["Ge", 0.625, 0.375, 0.1839], ["Ge", 0.875, 0.125, 0.1839], ["Ge", 0.625, 0.875, 0.1839], ["Ge", 0.875, 0.625, 0.1839], ["Ge", 0.0, 0.25, 0.1471], ["Ge", 0.25, 0.0, 0.1471], ["Ge", 0.0, 0.75, 0.1471], ["Ge", 0.25, 0.5, 0.1471], ["Ge", 0.5, 0.25, 0.1471], ["Ge", 0.75, 0.0, 0.1471], ["Ge", 0.5, 0.75, 0.1471], ["Ge", 0.75, 0.5, 0.1471], ["Ge", 0.125, 0.125, 0.1103], ["Ge", 0.375, 0.375, 0.1103], ["Ge", 0.125, 0.625, 0.1103], ["Ge", 0.375, 0.875, 0.1103], ["Ge", 0.625, 0.125, 0.1103], ["Ge", 0.875, 0.375, 0.1103], ["Ge", 0.625, 0.625, 0.1103], ["Ge", 0.875, 0.875, 0.1103], ["Ge", 0.999, 0.0018, 0.074], ["Ge", 0.2524, 0.2464, 0.0729], ["Ge", 0.0003, 0.4989, 0.0724], ["Ge", 0.2528, 0.7468, 0.0727], ["Ge", 0.5006, 0.9984, 0.0721], ["Ge", 0.7492, 0.2514, 0.0725], ["Ge", 0.4984, 0.5003, 0.0735], ["Ge", 0.7488, 0.751, 0.0739], ["Ge", 0.128, 0.3711, 0.0356], ["Ge", 0.3752, 0.1204, 0.0343], ["Ge", 0.1258, 0.8763, 0.0385], ["Ge", 0.3796, 0.6238, 0.0342], ["Ge", 0.6157, 0.3714, 0.0361], ["Ge", 0.8757, 0.1256, 0.0357], ["Ge", 0.6237, 0.8695, 0.0352], ["Ge", 0.8718, 0.6276, 0.0366], ["Ge", 0.0234, 0.2264, 0.9979], ["Ge", 0.2325, 0.0074, 0.9989], ["Ge", 0.9853, 0.7736, 0.002], ["Ge", 0.2756, 0.4732, 0.9991], ["Ge", 0.4798, 0.2598, 0.996], ["Ge", 0.7665, 0.9799, 0.0005], ["Ge", 0.5199, 0.7321, 0.9953], ["Ge", 0.7222, 0.519, 0.0023], ["O", 0.7229, 0.9604, 0.8819], ["Hf", 0.788, 0.9093, 0.6408], ["Sr", 0.1349, 0.3167, 0.7279], ["O", 0.216, 0.5293, 0.9611], ["Sr", 0.9184, 0.4969, 0.4534], ["Sr", 0.2499, 0.7374, 0.9437], ["Sr", 0.3144, 0.1851, 0.8299], ["O", 0.9145, 0.151, 0.5285], ["O", 0.0404, 0.7268, 0.9625], ["Sr", 0.4926, 0.8481, 0.4387], ["O", 0.9769, 0.2739, 0.9569], ["Sr", 0.6552, 0.53, 0.9128], ["O", 0.1816, 0.1295, 0.5182], ["O", 0.1285, 0.8221, 0.5546], ["O", 0.7102, 0.8164, 0.4142], ["O", 0.4205, 0.9628, 0.564], ["Hf", 0.0622, 0.3396, 0.8082], ["Sr", 0.027, 0.3939, 0.6382], ["O", 0.1363, 0.1885, 0.7835], ["Sr", 0.7622, 0.5541, 0.8087], ["Sr", 0.7893, 0.8403, 0.768], ["Sr", 0.5444, 0.3311, 0.5755], ["O", 0.8833, 0.8826, 0.9871], ["O", 0.8842, 0.3584, 0.5856], ["Sr", 0.5347, 0.0518, 0.6104], ["Sr", 0.0291, 0.6905, 0.5123], ["Sr", 0.2261, 0.0692, 0.4611], ["Sr", 0.2437, 0.604, 0.6768], ["O", 0.1299, 0.1197, 0.9842], ["O", 0.7271, 0.0241, 0.9589], ["O", 0.1811, 0.4396, 0.7837], ["O", 0.8387, 0.6354, 0.7488], ["Sr", 0.7894, 0.4313, 0.7317], ["Sr", 0.3, 0.8603, 0.5225], ["Sr", 0.9336, 0.341, 0.8791], ["O", 0.7138, 0.2408, 0.4109], ["O", 0.6445, 0.6177, 0.8569], ["O", 0.1481, 0.2985, 0.8571], ["O", 0.0013, 0.9379, 0.7635], ["Sr", 0.4124, 0.3415, 0.6587], ["O", 0.5297, 0.1948, 0.8304], ["O", 0.6609, 0.525, 0.5712], ["O", 0.2625, 0.7083, 0.4094], ["O", 0.4479, 0.4667, 0.8906], ["Sr", 0.2303, 0.4679, 0.896], ["O", 0.1596, 0.9714, 0.6987], ["O", 0.8899, 0.8735, 0.6909], ["Sr", 0.2912, 0.8937, 0.8677], ["Sr", 0.5639, 0.9985, 0.5203], ["Hf", 0.0382, 0.8718, 0.7177], ["O", 0.7182, 0.0415, 0.7841], ["Sr", 0.7181, 0.7509, 0.5653], ["Sr", 0.2373, 0.4987, 0.429], ["O", 0.2779, 0.9805, 0.8137], ["Sr", 0.9093, 0.6493, 0.681], ["Sr", 0.7656, 0.2418, 0.6687], ["Sr", 0.2505, 0.0337, 0.754], ["O", 0.6459, 0.18, 0.5458], ["Sr", 0.7607, 0.0253, 0.4095], ["O", 0.3973, 0.2208, 0.6063], ["Sr", 0.0562, 0.2884, 0.541], ["O", 0.9253, 0.213, 0.8246], ["O", 0.8382, 0.4123, 0.507], ["O", 0.823, 0.4618, 0.6717], ["O", 0.2782, 0.2625, 0.4138], ["Hf", 0.7022, 0.7881, 0.8638], ["O", 0.0759, 0.9676, 0.885], ["O", 0.8175, 0.7675, 0.8261], ["O", 0.517, 0.8326, 0.8603], ["Sr", 0.5098, 0.2683, 0.8907], ["O", 0.8476, 0.8372, 0.5218], ["O", 0.747, 0.9995, 0.4689], ["Sr", 0.4391, 0.624, 0.8508], ["O", 0.4362, 0.1179, 0.7506], ["O", 0.8818, 0.3918, 0.3871], ["O", 0.3656, 0.0888, 0.8909], ["O", 0.0213, 0.5037, 0.9053], ["O", 0.2412, 0.6833, 0.8818], ["O", 0.7067, 0.9404, 0.5947], ["O", 0.6764, 0.0263, 0.6628], ["O", 0.4496, 0.4472, 0.4037], ["O", 0.9684, 0.4904, 0.8291], ["Sr", 0.5545, 0.636, 0.7313], ["O", 0.4104, 0.9859, 0.4759], ["O", 0.0984, 0.7091, 0.7197], ["Sr", 0.8883, 0.1575, 0.7554], ["O", 0.469, 0.7881, 0.9564], ["O", 0.7806, 0.455, 0.965], ["O", 0.6127, 0.324, 0.6328], ["O", 0.3698, 0.3618, 0.9819], ["O", 0.1095, 0.5322, 0.4759], ["O", 0.0732, 0.6102, 0.6418], ["O", 0.976, 0.2218, 0.6903], ["Hf", 0.8179, 0.4742, 0.5549], ["Sr", 0.5581, 0.2758, 0.7721], ["Sr", 0.0372, 0.5901, 0.7703], ["O", 0.0504, 0.5541, 0.4016], ["O", 0.0876, 0.2082, 0.5998], ["Sr", 0.18, 0.1126, 0.9181], ["O", 0.2657, 0.9522, 0.9583], ["O", 0.3858, 0.8797, 0.3799], ["O", 0.7243, 0.3075, 0.8956], ["Sr", 0.7661, 0.2101, 0.4954], ["O", 0.5428, 0.0427, 0.3997], ["Sr", 0.5359, 0.9715, 0.9212], ["Sr", 0.8334, 0.1381, 0.5824], ["O", 0.5752, 0.8335, 0.754], ["O", 0.9563, 0.9405, 0.4], ["O", 0.8041, 0.7292, 0.9019], ["Sr", 0.9943, 0.509, 0.9618], ["Sr", 0.0484, 0.0307, 0.8229], ["Sr", 0.0721, 0.0929, 0.6523], ["O", 0.7059, 0.2304, 0.7277], ["Sr", 0.8895, 0.912, 0.9208], ["Sr", 0.513, 0.9677, 0.8017], ["Sr", 0.0194, 0.9754, 0.5225], ["Sr", 0.0591, 0.7739, 0.4284], ["Sr", 0.4955, 0.2434, 0.4168], ["O", 0.9603, 0.3705, 0.763], ["O", 0.5398, 0.2104, 0.9574], ["O", 0.2155, 0.3998, 0.6771], ["Sr", 0.6072, 0.0306, 0.7235], ["O", 0.9336, 0.9722, 0.6213], ["O", 0.611, 0.79, 0.4934], ["O", 0.614, 0.4826, 0.7692], ["O", 0.6041, 0.6301, 0.3865], ["O", 0.1252, 0.1107, 0.3865], ["Sr", 0.9956, 0.6626, 0.8698], ["O", 0.1339, 0.8805, 0.4765], ["Sr", 0.0132, 0.7526, 0.6012], ["O", 0.621, 0.6187, 0.9813], ["O", 0.8882, 0.7035, 0.4606], ["O", 0.4736, 0.5544, 0.6766], ["Hf", 0.7697, 0.825, 0.4772], ["Sr", 0.7546, 0.2427, 0.9524], ["Sr", 0.2602, 0.1077, 0.5754], ["O", 0.9073, 0.6188, 0.5603], ["Sr", 0.6585, 0.5308, 0.6384], ["Sr", 0.7328, 0.1309, 0.8416], ["O", 0.7845, 0.7347, 0.6323]]}, "definitions": "The barrier for holes is the channel's valence edge less the insulator's, and that for electrons is the insulator's conduction edge less the channel's. By our own rule, the glass's valence edge passes over one filled level for every 20 anions, which in oxides usually puts it 0.2 to 0.7 eV under the highest, and with nitrogen can put it further. Its conduction edge passes over up to as many empty levels that are spread over fewer than ten atoms.", "run_times": ["r²SCAN and HSE06 on the channel's crystal in our DFT code (8 atoms): 44 s on 16 vCPUs (Intel Xeon).", "melt, quench and vibrations of the glass with PET-MAD, 6 runs (101 atoms): 1,676 to 2,300 s each on 4 vCPUs (AMD EPYC).", "r²SCAN relaxation of the glass in our DFT code, 6 runs (101 atoms): 177 to 841 s each on 16 vCPUs (AMD EPYC, Intel Xeon).", "levels of the glass in our DFT code, once with HSE06 and twice with dielectric-dependent PBE0, 6 runs (101 atoms): 343 to 784 s each on 16 vCPUs (AMD EPYC).", "melt and quench of the insulator on the channel with PET-MAD, 10 runs (228 atoms): 1,097 to 1,557 s each on 16 vCPUs (AMD EPYC).", "r²SCAN relaxation of the stack in our DFT code, 10 runs (228 atoms): 439 to 788 s each on 16 vCPUs (AMD EPYC, Intel Xeon)."]}